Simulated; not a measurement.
{"formula": "Lu2Ru2O7", "space_group": "Fd-3m", "property": "orbital make-up of the electronic states", "method": {"name": "r²SCAN, with Löwdin's projections of the states", "program": "our DFT code", "known_error": "In our tests on 61 crystals, our DFT code and VASP agreed within 0.05 eV on a centre and 1 point on a share nine times in ten, but another choice of orbitals often changes a share by 10 to 60% of itself, and typically moves a centre by 0.1 eV, or by 0.3 for an early metal's d and 0.7 for a metal's p."}, "notes": ["Our DFT code projects the states on free atoms' orbitals, made orthogonal by Löwdin's method, and our own script averages over energy, so counts and shares are approximate.", "A shell's centre is the mean energy of the middle 80% of its filled states, over all its element's atoms, and its marks are the means around their 10% and 90% points. Its count includes its share of the bonds, so a formally empty shell has one too.", "What a shell has below the lowest energy that is counted, as in the 2s bands of N, O and F, is left out, so its count can be short.", "Energies are from the valence-band top, and states are counted down to −12 eV. A shell may have gaps between its marks, so its centre is a mean and needn't be a level. Weight in a distant band can pull a mark far out, and the centre too.", "The shares of the highest filled and the lowest empty state are means over any states that are degenerate with them. Those within 0.3 eV can differ, since a flatter band nearby can outweigh that state.", "The rest of the states lies in shells that aren't named, such as most elements' outer s, or in no orbital, as between the atoms. Most metals' empty p shells aren't projected on, so their neighbours' counts and shares take in part of that weight.", "The d shell of Lu is wide enough to take in part of the neighbours' states, so its weight in the filled states can be too high.", "r²SCAN puts Lu's filled 4f levels too high, so their centre is too shallow.", "These states are calculated without spin–orbit coupling, which would split Lu 4f.", "The remaining notes are on the crystal's structure and ground state.", "r²SCAN can choose the wrong magnetic order, or give one to a crystal that really has none."], "caution": "The crystal's structure or ground state is in some doubt; see the notes after the results.", "structure": {"origin_choice": 2, "cell": {"a": 10.051}, "sites": [["Lu", "16c", 0, 0, 0], ["Ru", "16d", 0.5, 0.5, 0.5], ["O", "8a", 0.125, 0.125, 0.125], ["O", "48f", 0.4111, 0.125, 0.125]], "relaxed_in": "r²SCAN", "starting_structure": "a calculated one from the Materials Project"}, "values": {"filled_shells": {"Lu 5d": {"electrons_per_atom": 1.1, "centre_eV": -4.83, "lower_mark_eV": -6.8, "upper_mark_eV": -2.4}, "Lu 4f": {"electrons_per_atom": 14.0, "centre_eV": -3.73, "lower_mark_eV": -4.2, "upper_mark_eV": -3.2}, "Ru 4d": {"electrons_per_atom": 5.8, "centre_eV": -3.65, "lower_mark_eV": -7.2, "upper_mark_eV": -0.5}, "O 2p": {"electrons_per_atom": 4.9, "centre_eV": -4.4, "lower_mark_eV": -6.9, "upper_mark_eV": -2.1}}, "shares_within_0.3_eV_of_the_valence_band_top_percent": {"Ru 4d": 76, "O 2p": 19, "Lu 5d": 1, "the rest": 3}, "shares_within_0.3_eV_of_the_conduction_band_bottom_percent": {"Ru 4d": 79, "O 2p": 17, "Lu 5d": 1, "the rest": 3}, "shares_of_the_highest_filled_state_percent": {"Ru 4d": 76, "O 2p": 20, "Lu 5d": 1, "the rest": 3}, "shares_of_the_lowest_empty_state_percent": {"Ru 4d": 82, "O 2p": 14, "Lu 5d": 1, "the rest": 3}}, "ground_state": {"method": "r²SCAN", "program": "our DFT code", "energy_above_hull_meV_per_atom": 0, "magnetic_order": "antiferromagnetic", "kind_of_order_is_decided_in_this_method": false}, "notes_on_the_results": {"notes": ["The remaining notes are on the crystal's structure and ground state.", "The magnetic order is undecided, since the states that were compared may fill their orbitals differently.", "In its magnetic order, a distortion shifts atoms by up to 0.02 Å, which is averaged out in the structure that is given.", "Without a U, the gap in r²SCAN of a compound with moments on an open d shell can be several times too narrow.", "The ground state leaves out spin–orbit coupling, which is strong on Ru, and can change or remove the moments, and with them the order and any gap."]}, "run_times": {"this_property": ["Our DFT code, r²SCAN single point with density of states (44 atoms, 48 k-points, 384-point k-mesh for the density of states, spin-polarised): 6.1 min on 16 vCPUs (AMD EPYC)."]}}